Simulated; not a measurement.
{"formula": "Co3Ni3Ir", "space_group": "P6_3/m", "property": "orbital make-up of the electronic states", "method": {"name": "r²SCAN, with Löwdin's projections of the states", "program": "our DFT code", "known_error": "In our tests on 61 crystals, our DFT code and VASP agreed within 0.05 eV on a centre and 1 point on a share nine times in ten, but another choice of orbitals often changes a share by 10 to 60% of itself, and typically moves a centre by 0.1 eV, or by 0.3 for an early metal's d and 0.7 for a metal's p."}, "notes": ["Our DFT code projects the states on free atoms' orbitals, made orthogonal by Löwdin's method, and our own script averages over energy, so counts and shares are approximate.", "A shell's centre is the mean energy of the middle 80% of its filled states, over all its element's atoms, and its marks are the means around their 10% and 90% points. Its count includes its share of the bonds, so a formally empty shell has one too.", "Energies are from the Fermi level, and states are counted down to −12 eV. A shell may have gaps between its marks, so its centre is a mean and needn't be a level. Weight in a distant band can pull a mark far out, and the centre too.", "Densities of states are of both spins, and are converged to about 5%, except beside narrow peaks and in dips. Those at the Fermi level are averaged over about 0.1 eV, so beside a steep edge they take in its tail.", "The rest of the states lies in shells that aren't named, such as most elements' outer s, or in no orbital, as between the atoms. Most metals' empty p shells aren't projected on, so their neighbours' counts and shares take in part of that weight.", "These states are calculated without spin–orbit coupling, which would split Ir 5d.", "The remaining notes are on the crystal's structure and ground state.", "r²SCAN puts the magnetic metals Cr, Fe and Co too low in energy beside many of their compounds, so one that has been made can seem unstable, most of all where that element is among its competing phases.", "The magnetic orders were compared without spin–orbit coupling, which is strong on Ir, and can change which is lowest.", "r²SCAN can give a metal moments that are too large, or that the real one lacks, and can choose the wrong order."], "structure": {"cell": {"a": 6.677, "c": 4.098}, "sites": [["Co", "6h", 0.4717, 0.0938, 0.25], ["Ni", "6h", 0.0424, 0.812, 0.25], ["Ir", "2c", "1/3", "2/3", 0.25]], "relaxed_in": "r²SCAN", "starting_structure": "a calculated one from the Alexandria database"}, "values": {"filled_shells": {"Co 3d": {"electrons_per_atom": 7.7, "centre_eV": -2.92, "lower_mark_eV": -5.2, "upper_mark_eV": -0.8}, "Ni 3d": {"electrons_per_atom": 8.8, "centre_eV": -2.42, "lower_mark_eV": -4.4, "upper_mark_eV": -0.9}, "Ir 5d": {"electrons_per_atom": 8.1, "centre_eV": -3.66, "lower_mark_eV": -5.9, "upper_mark_eV": -0.9}}, "states_at_the_fermi_level_per_eV_per_atom": 0.87, "mean_states_per_eV_per_atom_in_ranges_from_the_fermi_level": {"−1.5 to 0 eV": 1.38, "−0.3 to 0 eV": 0.71, "0 to 0.3 eV": 1.02, "0 to 1.5 eV": 0.96}, "shares_at_the_fermi_level_percent": {"Ni 3d": 47, "Co 3d": 39, "Ir 5d": 6, "the rest": 8}, "states_at_the_fermi_level_per_eV_per_atom_of_its_element": {"Co 3d": 0.79, "Ni 3d": 0.95, "Ir 5d": 0.37}}, "ground_state": {"method": "r²SCAN", "program": "our DFT code", "energy_above_hull_meV_per_atom": 30, "magnetic_order": "ferromagnetic"}, "notes_on_the_results": {"notes": ["Within 1.5 eV of the Fermi level the density of states, per eV and atom and averaged over about 0.1 eV, is highest (2.13) at the lower end of that range. Within 1.5 eV of the Fermi level it is lowest (0.44) at the upper end of that range."]}, "run_times": {"this_property": ["Our DFT code, r²SCAN single point with density of states (14 atoms, 324 k-points, 2,304-point k-mesh for the density of states, spin-polarised): 96 s on 16 vCPUs (Intel Xeon)."]}}